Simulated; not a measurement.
{"material": "amorphous SiO₂/largely crystalline HfO₂ with an oxide layer of 50% Ba and 50% Li", "family": "dipole layers between amorphous silica and largely crystalline hafnia", "design": {"dopant": "Li", "codopant": "Ba", "share": 50}, "added_cations_1e14_per_cm2": {"Ba": 3.63, "Li": 3.63}, "method": "Learned potentials made this structure. NEP89 quenched the two films, and PET-MAD relaxed them, and then, with every mass set to 25 u, melted the middle of the stack at 5000 K, held it at 3200 K for 4.5 ps, cooled it to 1400 K in 9 ps and then to 100 K, and relaxed it. r²SCAN at 500 eV (PAW, Γ point, dipole correction) then relaxed it for up to 12 steps, towards 0.12 eV/Å. Atoms tagged 0 stayed where the potentials put them, and those tagged 2 moved as one body. The undoped stacks' and crystalline oxides' values were calculated beforehand in the DFT code, with the same PAW files. A threshold shift is the vacuum step of a blank, which is the same stack with a layer of HfO₂, less this stack's.", "check_against_measurements": "This method missed its check: for six elements, differences between mean shifts were 0.32 V off, where 0.25 was allowed and predicting no change gives 0.44. That supports a large change's direction, and not its size. The other quantities are unchecked. No measured shift was compared for Ba. No measured shift was compared for Li.", "limits": "There is no silicon channel, gate metal or fixed charge, and the layer was put at the interface by hand. The potentials have no explicit long-range electrostatics. PET-MAD's energies favour large dipoles more than r²SCAN's do, so it probably exaggerates differences between layers. The slab's free faces can set its gap. The melt's height is fixed by an assumed volume for each oxide, which the added thickness mostly repeats.", "note": "This is one small glass. Its step scatters from glass to glass by 0.6 to 1.2 V, depending on the layer, so only the mean of many is a prediction. A state's shares are as the DFT code divides it among the atoms, and another division would give other shares.", "zero_of_the_shifts": "The blank only adds HfO₂ to HfO₂, which should shift nothing, yet its vacuum step lies 0.26 ± 0.05 V from that of the stack with no layer, for an unknown cause. So the zero of these shifts is unsure by about that much, and those from the blank were mostly more negative than the measured ones.", "threshold_shift_of_all_cells_V": {"mean": -1.158, "standard_error": 0.077, "cells": 126, "mean_from_the_stack_with_no_layer": -0.893}, "r2SCAN": {"vacuum_step_hafnia_less_silica_eV": 1.369, "slab_gap_eV": 2.582, "highest_filled_state_shares": {"Si": 0.0, "O": 0.94, "Hf": 0.04, "Ba": 0.01, "Li": 0.0}, "lowest_empty_state_shares": {"Si": 0.3, "O": 0.67, "Hf": 0.0, "Ba": 0.01, "Li": 0.02}, "threshold_shift_V": -2.636, "largest_force_left_eV_per_angstrom": 0.108, "dopants": {"Ba": {"effective_coordination_number": 5.24, "oxygen_bond_angstrom": 2.715, "share_of_its_oxygens_on_Si": 0.59, "share_of_its_oxygens_on_Hf": 0.5}, "Li": {"effective_coordination_number": 3.13, "oxygen_bond_angstrom": 1.935, "share_of_its_oxygens_on_Si": 0.62, "share_of_its_oxygens_on_Hf": 0.46}}, "Si_O_Si_bridges": 44, "oxygens_on_one_Si": 8, "O_O_bonds": 0}, "structure_from_the_learned_potentials": {"cell_angstrom": [10.5, 10.5, 29.0], "elements": "Si O Si O O O O O O Si O O Si O O O Si O O O Si O O O Si O O O O O Si O Si Si Si Si Si Si O O O O O Si Si O O O Si O O Si O Si Si O O Si O Si O O O O Si O O O O O Si O O O O Hf O O O O Hf O O Hf O Hf Hf O O O O O Hf O Hf O Hf O Hf Hf Hf O Hf O Hf O Hf O Hf O O Hf O O Hf O Hf O O O O O O Hf Hf Hf Hf O O O O Hf O O O O O O O O O Hf O O Ba Li O Ba Li O O Ba O Li O Ba Li O", "tags": "11010110011110111000000011111010111100011100100100101001100110111001000112222112122212121111211211121212221122211211221112111221122222221111221211111111111111", "positions_angstrom": [[10.117, 4.362, 12.542], [9.428, 2.882, 12.369], [9.562, 9.841, 6.716], [0.712, 7.028, 11.656], [8.583, 8.67, 6.108], [9.962, 5.131, 13.895], [1.95, 1.43, 12.285], [3.155, 3.699, 8.271], [9.185, 4.072, 6.011], [4.519, 4.271, 10.971], [3.761, 0.593, 9.655], [7.356, 9.599, 10.458], [7.638, 8.142, 9.927], [2.905, 9.26, 8.004], [4.422, 8.76, 10.383], [6.902, 5.968, 13.461], [3.189, 9.629, 9.58], [1.441, 1.63, 7.707], [7.373, 2.01, 6.191], [2.531, 6.176, 7.721], [7.741, 3.559, 6.642], [5.068, 5.57, 8.001], [2.299, 7.861, 5.781], [6.284, 1.317, 8.462], [3.035, 0.777, 13.378], [1.297, 2.758, 9.985], [6.852, 6.953, 10.799], [5.59, 3.528, 9.926], [7.894, 0.87, 12.966], [8.574, 0.166, 7.733], [7.001, 7.193, 12.415], [7.752, 3.458, 8.298], [4.354, 8.681, 12.037], [6.864, 2.664, 9.389], [6.01, 4.591, 13.565], [7.901, 2.308, 12.339], [7.122, 0.737, 7.206], [2.515, 6.272, 6.104], [0.587, 4.054, 7.727], [0.81, 9.288, 12.86], [5.621, 4.357, 15.07], [3.701, 5.418, 10.145], [2.121, 0.061, 5.803], [1.067, 1.28, 6.138], [9.622, 6.881, 11.441], [4.037, 5.784, 5.627], [10.129, 0.573, 5.804], [1.866, 9.17, 10.458], [3.575, 5.255, 8.555], [0.416, 9.106, 7.228], [4.934, 4.903, 12.368], [7.108, 8.424, 6.807], [1.213, 4.031, 12.244], [5.492, 5.781, 6.441], [1.964, 9.177, 6.678], [5.768, 8.246, 12.753], [3.943, 10.139, 12.584], [1.657, 3.068, 8.443], [7.347, 8.009, 8.367], [1.961, 2.826, 11.486], [9.245, 7.743, 10.101], [6.373, 9.893, 6.648], [3.072, 7.744, 12.416], [3.531, 3.061, 11.262], [1.622, 8.354, 11.893], [0.985, 2.749, 5.429], [1.237, 5.369, 5.556], [7.648, 2.146, 10.674], [6.233, 7.219, 6.175], [6.572, 4.59, 6.114], [0.334, 4.105, 6.126], [8.596, 7.614, 12.556], [2.27, 1.358, 17.696], [2.447, 8.319, 21.751], [0.684, 3.386, 23.566], [4.196, 7.205, 22.037], [5.942, 5.799, 21.552], [0.845, 1.838, 19.978], [4.288, 1.646, 19.883], [7.7, 0.579, 23.503], [5.947, 1.764, 18.796], [4.192, 3.39, 23.564], [0.691, 0.576, 23.508], [4.19, 1.954, 22.039], [2.861, 4.402, 18.306], [0.696, 7.202, 22.044], [9.422, 5.772, 19.465], [7.688, 3.388, 23.562], [5.906, 7.246, 18.054], [0.586, 7.115, 19.929], [9.248, 7.101, 17.918], [3.999, 6.221, 16.467], [9.439, 4.538, 23.139], [0.301, 4.716, 16.578], [6.116, 5.752, 19.403], [2.435, 0.542, 21.554], [9.649, 0.968, 19.212], [2.791, 3.226, 16.044], [4.329, 4.288, 16.782], [2.438, 4.537, 23.139], [2.508, 0.436, 19.458], [5.94, 3.07, 21.744], [0.332, 8.393, 17.956], [4.189, 5.829, 23.505], [0.686, 1.952, 22.037], [4.203, 8.637, 23.566], [7.53, 8.601, 18.011], [2.186, 7.357, 17.98], [5.941, 4.539, 23.133], [7.696, 8.638, 23.564], [5.947, 8.322, 21.742], [4.065, 8.092, 17.583], [0.546, 4.592, 19.298], [9.439, 5.798, 21.558], [2.261, 5.906, 19.432], [3.75, 9.392, 19.142], [9.449, 9.79, 23.135], [9.45, 8.32, 21.75], [5.216, 1.872, 16.897], [6.388, 10.254, 18.511], [7.77, 1.812, 19.789], [0.701, 8.635, 23.571], [7.427, 8.507, 16.126], [3.438, 1.16, 16.099], [1.095, 3.349, 17.668], [7.692, 1.954, 22.033], [5.949, 9.787, 23.134], [7.661, 7.147, 19.974], [9.962, 2.147, 17.72], [5.944, 0.545, 21.552], [7.687, 5.831, 23.511], [7.696, 7.205, 22.038], [4.193, 0.579, 23.507], [2.437, 3.066, 21.754], [9.445, 0.545, 21.547], [2.433, 5.794, 21.556], [5.495, 4.016, 18.462], [6.888, 3.371, 12.963], [4.166, 6.601, 19.875], [0.85, 9.912, 19.181], [0.69, 5.827, 23.516], [2.448, 9.788, 23.139], [7.857, 4.817, 18.831], [9.438, 3.072, 21.746], [8.433, 5.571, 15.93], [5.42, 9.712, 20.101], [4.11, 9.634, 16.32], [6.434, 10.406, 14.912], [0.822, 9.604, 14.726], [2.15, 0.358, 14.659], [4.195, 1.616, 14.126], [9.729, 0.018, 11.256], [9.148, 9.776, 18.188], [5.694, 10.374, 10.055], [0.608, 8.41, 16.062], [1.668, 6.186, 15.078], [4.264, 2.054, 8.866], [9.417, 5.278, 11.339]]}, "structure_after_r2SCAN": {"cell_angstrom": [10.5, 10.5, 29.0], "elements": "Si O Si O O O O O O Si O O Si O O O Si O O O Si O O O Si O O O O O Si O Si Si Si Si Si Si O O O O O Si Si O O O Si O O Si O Si Si O O Si O Si O O O O Si O O O O O Si O O O O Hf O O O O Hf O O Hf O Hf Hf O O O O O Hf O Hf O Hf O Hf Hf Hf O Hf O Hf O Hf O Hf O O Hf O O Hf O Hf O O O O O O Hf Hf Hf Hf O O O O Hf O O O O O O O O O Hf O O Ba Li O Ba Li O O Ba O Li O Ba Li O", "tags": "11010110011110111000000011111010111100011100100100101001100110111001000112222112122212121111211211121212221122211211221112111221122222221111221211111111111111", "positions_angstrom": [[10.169, 4.381, 12.53], [9.484, 2.893, 12.376], [9.562, 9.841, 6.716], [0.75, 7.014, 11.576], [8.583, 8.67, 6.108], [10.025, 5.208, 13.844], [1.974, 1.409, 12.223], [3.155, 3.699, 8.271], [9.185, 4.072, 6.011], [4.534, 4.275, 10.972], [3.787, 0.578, 9.636], [7.396, 9.597, 10.439], [7.668, 8.133, 9.923], [2.905, 9.26, 8.004], [4.456, 8.747, 10.357], [6.944, 5.971, 13.411], [3.219, 9.616, 9.582], [1.441, 1.63, 7.707], [7.373, 2.01, 6.191], [2.531, 6.176, 7.721], [7.741, 3.559, 6.642], [5.068, 5.57, 8.001], [2.299, 7.861, 5.781], [6.284, 1.317, 8.462], [3.086, 0.794, 13.326], [1.283, 2.759, 9.972], [6.874, 6.946, 10.777], [5.612, 3.529, 9.922], [7.933, 0.886, 12.944], [8.574, 0.166, 7.733], [7.037, 7.206, 12.391], [7.752, 3.458, 8.298], [4.384, 8.666, 12.019], [6.882, 2.655, 9.395], [6.06, 4.596, 13.552], [7.956, 2.327, 12.325], [7.122, 0.737, 7.206], [2.515, 6.272, 6.104], [0.587, 4.054, 7.727], [0.855, 9.244, 12.847], [5.703, 4.375, 15.058], [3.717, 5.425, 10.14], [2.121, 0.061, 5.803], [1.067, 1.28, 6.138], [9.657, 6.856, 11.4], [4.037, 5.784, 5.627], [10.129, 0.573, 5.804], [1.897, 9.149, 10.438], [3.575, 5.255, 8.555], [0.416, 9.106, 7.228], [4.944, 4.881, 12.375], [7.108, 8.424, 6.807], [1.26, 4.039, 12.215], [5.492, 5.781, 6.441], [1.964, 9.177, 6.678], [5.797, 8.241, 12.714], [3.94, 10.122, 12.527], [1.657, 3.068, 8.443], [7.347, 8.009, 8.367], [1.976, 2.82, 11.464], [9.264, 7.705, 10.052], [6.373, 9.893, 6.648], [3.112, 7.707, 12.371], [3.539, 3.054, 11.172], [1.662, 8.32, 11.869], [0.985, 2.749, 5.429], [1.237, 5.369, 5.556], [7.704, 2.155, 10.655], [6.233, 7.219, 6.175], [6.572, 4.59, 6.114], [0.334, 4.105, 6.126], [8.638, 7.619, 12.498], [2.301, 1.447, 17.6], [2.548, 8.516, 21.65], [0.784, 3.583, 23.465], [4.296, 7.402, 21.936], [6.042, 5.996, 21.451], [0.946, 2.047, 19.842], [4.372, 1.808, 19.775], [7.801, 0.776, 23.402], [6.045, 1.955, 18.736], [4.292, 3.587, 23.463], [0.791, 0.774, 23.408], [4.29, 2.151, 21.938], [2.942, 4.46, 18.286], [0.796, 7.4, 21.943], [9.517, 5.938, 19.378], [7.788, 3.585, 23.461], [6.023, 7.426, 17.961], [0.685, 7.275, 19.818], [9.366, 7.277, 17.835], [4.124, 6.276, 16.454], [9.539, 4.735, 23.038], [0.354, 4.818, 16.581], [6.211, 5.932, 19.313], [2.535, 0.739, 21.453], [9.735, 1.101, 19.168], [2.855, 3.331, 15.961], [4.39, 4.344, 16.78], [2.538, 4.734, 23.038], [2.613, 0.583, 19.386], [6.04, 3.267, 21.643], [0.443, 8.556, 17.937], [4.289, 6.026, 23.404], [0.786, 2.149, 21.936], [4.303, 8.834, 23.465], [7.652, 8.751, 17.94], [2.29, 7.466, 17.881], [6.041, 4.736, 23.032], [7.796, 8.835, 23.463], [6.047, 8.519, 21.641], [4.166, 8.212, 17.537], [0.621, 4.744, 19.254], [9.539, 5.995, 21.457], [2.357, 6.029, 19.343], [3.851, 9.536, 19.07], [9.549, 9.987, 23.034], [9.55, 8.517, 21.649], [5.243, 2.038, 16.832], [6.518, 10.442, 18.371], [7.863, 2.0, 19.711], [0.801, 8.832, 23.47], [7.575, 8.649, 16.049], [3.48, 1.29, 16.033], [1.127, 3.429, 17.676], [7.792, 2.151, 21.932], [6.049, 9.984, 23.033], [7.757, 7.318, 19.87], [9.995, 2.246, 17.631], [6.044, 0.742, 21.451], [7.787, 6.028, 23.41], [7.796, 7.402, 21.937], [4.293, 0.776, 23.406], [2.538, 3.263, 21.653], [9.545, 0.742, 21.446], [2.533, 5.991, 21.455], [5.612, 4.14, 18.442], [6.931, 3.395, 12.906], [4.262, 6.76, 19.732], [0.941, 10.065, 19.198], [0.79, 6.024, 23.415], [2.548, 9.985, 23.038], [7.956, 5.055, 18.617], [9.538, 3.269, 21.644], [8.489, 5.725, 15.924], [5.536, 9.906, 20.001], [4.198, 9.761, 16.266], [6.554, 10.637, 15.086], [0.864, 9.683, 14.686], [2.196, 0.427, 14.61], [4.248, 1.678, 13.998], [9.757, -0.004, 11.328], [9.267, 9.921, 18.136], [5.717, 10.368, 10.111], [0.715, 8.55, 16.04], [1.741, 6.294, 15.155], [4.274, 2.118, 9.033], [9.459, 5.254, 11.293]]}, "run_times": ["melt and quench of 2 cells with the learned potential PET-MAD, 64 runs (158 atoms): 1,966 to 4,964 s each on 4 vCPUs (AMD EPYC, Intel Xeon).", "r²SCAN relaxation, 126 runs (158 atoms): 101 to 1,729 s each on 16 vCPUs (AMD EPYC, Intel Xeon).", "HSE06 single point, 4 runs (158 atoms): 410 to 620 s each on 16 vCPUs (AMD EPYC)."]}